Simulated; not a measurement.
{"formula": "MgZr3Co8", "space_group": "R3m", "property": "Bader charges", "method": {"name": "r²SCAN, with Bader's analysis of the density", "program": "our DFT code", "known_error": "In our tests on over 100 crystals, our DFT code's and VASP's mean charges of an element differed by 0.01 e in the median, and by about 0.3 e at most, in perchlorates, where our DFT code's match a calculation with all the electrons."}, "notes": ["Sites are numbered by element in the order of the structure's list, and are given only where an element's atoms differ by 0.05 e or more.", "A Bader charge is not an oxidation state: in a salt it's usually smaller, and in an alloy it also counts how the atoms share the space.", "Our own script averages the atoms' charges, and gives any maximum of the density on a bond between two like atoms of a non-metal or metalloid to those atoms.", "Electrons between the atoms, as in an electride, count as an atom's unless the density has a maximum there.", "The remaining notes are on the crystal's structure and ground state.", "r²SCAN puts the magnetic metals Cr, Fe and Co too low in energy beside many of their compounds, so one that has been made can seem unstable, most of all where that element is among its competing phases.", "r²SCAN can give a metal moments that are too large, or that the real one lacks, and can choose the wrong order."], "values": {"mean_charges_e": {"Mg": 1.56, "Zr": 1.42, "Co": -0.73}, "charges_of_unlike_sites_e": {"Co1": -0.79, "Co2": -0.67, "Co3": -0.74, "Co4": -0.71}, "mean_basin_volumes_Å3": {"Mg": 5.5, "Zr": 13.9, "Co": 14.6}}, "structure": {"cell": {"a": 4.877, "c": 23.941}, "sites": [["Mg", "3a", 0, 0, 0], ["Zr", "3a", 0, 0, 0.1225], ["Zr", "3a", 0, 0, 0.503], ["Zr", "3a", 0, 0, 0.6301], ["Co", "3a", 0, 0, 0.3138], ["Co", "3a", 0, 0, 0.8143], ["Co", "9b", 0.1672, 0.8328, 0.3977], ["Co", "9b", 0.1672, 0.8328, 0.8975]], "relaxed_in": "r²SCAN", "starting_structure": "a calculated one from the Alexandria database"}, "ground_state": {"method": "r²SCAN", "program": "our DFT code", "energy_above_hull_meV_per_atom": 17, "magnetic_order": "ferromagnetic"}, "run_times": {"this_property": ["Our DFT code, r²SCAN single point with Bader charges (12 atoms, 784 k-points, spin-polarised): 74 s on 16 vCPUs (AMD EPYC)."]}}